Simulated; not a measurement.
{"formula": "HfSiO4", "space_group": "I4_1/amd", "property": "point defect", "of": {"defect": "interstitial Na"}, "method": {"name": "HSE06 supercell at one k-point, with the atoms relaxed from where r²SCAN left them after a search in PBEsol, and corrected for its size, with r²SCAN's changes of energy in a larger supercell of 252 atoms", "program": "VASP 6.6.1, with our DFT code for the band gap and the permittivities, and pydefect 0.10.1 for the correction", "known_error": "This sort of defect wasn't checked systematically, but donors' levels deeper than 0.1 eV were 0.3 eV from measured ones on average, and anion vacancies' 0.5 eV; those tests had no larger supercell and no relaxation in the hybrid. This method failed a later check on impurities of many sorts, though it would have passed without the cases in Ge. It missed 11 of 52 measured levels, and we allowed at most a fifth. With each missed one put at a band edge, it was off by 17% of the gap on average, and a guess of mid-gap by 24%. That leaves out 54 more, which it hadn't settled or hadn't been run for. Of the 33 in hosts other than Ge it missed 2, and was off by 9%, against that guess's 24%."}, "notes": ["Only its likeliest places were calculated, so a lower one may have been missed.", "The remaining notes are on the crystal's structure and ground state.", "The gap in r²SCAN is typically 20 to 30% too narrow, by our tests."], "caution": "Some of these results are doubtful; see the notes after them.", "values": {"stable_charges": null, "transition_levels": null}, "structure": {"origin_choice": 2, "cell": {"a": 6.582, "c": 5.971}, "sites": [["Hf", "4a", 0, 0.75, 0.125], ["Si", "4b", 0, 0.25, 0.375], ["O", "16h", 0, 0.0654, 0.1949]], "relaxed_in": "r²SCAN", "starting_structure": "a measured one from the Crystallography Open Database"}, "ground_state": {"method": "r²SCAN", "program": "our DFT code", "energy_above_hull_meV_per_atom": 0, "magnetic_order": "none"}, "notes_on_the_results": {"notes": ["Charges from +1 to −1 were calculated, in a supercell of 96 atoms whose images lie 11.1 Å apart. There, at one mean-value k-point, away from Γ, VASP relaxed 13 defect structures with PBEsol, and then, with r²SCAN, the best at each charge that the defect held. A relaxation stops, often at its first step in the second functional, once it is predicted to gain under 4 meV more in the first or 8 meV in the second, and that gain is counted. One that runs out of steps may have up to 50 meV left. The size correction (after Kumagai and Oba) uses a static permittivity of 11.6.", "VASP then relaxed the perfect cell and three of the defect's structures in HSE06, on the same lattice. The perfect cell's atoms moved by up to 0.01 Å, which gained 0.01 eV, and the defect's structures were given the same moves beforehand. The valence-band top is the perfect cell's highest level, moved by r²SCAN's step from its k-point to the true top. The gap of 7.23 eV is HSE06's by our DFT code on r²SCAN's structure, less the 0.01 eV by which relaxing narrowed it at the cell's k-point. These values leave out spin–orbit coupling, which hardly changes the ground state's gap.", "With r²SCAN, VASP also relaxed the states that are stable or nearly so in a larger supercell, of 252 atoms whose images lie 14.5 Å apart, and corrected them likewise. That changed their energies by −0.03 eV at +1, −0.02 eV at 0 and +0.02 eV at −1. HSE06 wasn't run in that cell, and its energies at those charges are given the same changes.", "Its levels in HSE06 aren't settled, since not every run finished soundly.", "Counting from the valence-band top, the study from r²SCAN's energies, in HSE06's gap of 7.24 eV on r²SCAN's structure, has (+1/0) at 6.32 eV.", "These further numbers aren't settled. HSE06 has only a state at a charge of +1, and so no level.", "This defect has settled charges or levels only in r²SCAN, so no other functional confirms them.", "Across a series of dopants between the atoms in this crystal, r²SCAN, HSE06 and DD-RSH-CAM agree on the trend of the levels that all three give as values. Among 6 dopants, 15 pairs of those levels have the same charges and lie at least 5% of the gap apart in some functional, and all three put 15 of these pairs in the same order. That leaves out any level that one of them doesn't settle, on which they may agree less. On whether a dopant can turn positive, negative, both or neither anywhere in the gap, they agree for 5 of the 5 whose stable charges all three give."]}, "run_times": {"this_property": ["Our DFT code, r²SCAN single point (12 atoms, 4×4×4 k-mesh): 4 s on 4 vCPUs (AMD EPYC 9R45).", "Our DFT code, HSE06 single point with band energies (12 atoms, 45 k-points, bands at 6 k-points): 41 s on 16 vCPUs (AMD EPYC).", "Our DFT code, r²SCAN single point with band energies (12 atoms, 192 k-points, bands at 4 k-points): 10 s on 4 vCPUs (AMD EPYC).", "Our DFT code, r²SCAN DFPT Γ-point phonons, permittivity and Born charges with their ground state (12 atoms, 4×4×4 k-mesh, further k-points of its own for the field's response): 31 s on 4 vCPUs (AMD EPYC 9R45).", "pydefect, finite-size charge corrections, 17 runs: 2 to 3 s each on 4 vCPUs, summing to 40 s.", "Its runs, timed or not, include those on the perfect crystal, and the semilocal search for the defect's structures."]}}